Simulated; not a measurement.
{"formula": "La3Rh7Ge2", "space_group": "R-3m", "property": "orbital make-up of the electronic states", "method": {"name": "r²SCAN, with Löwdin's projections of the states", "program": "our DFT code", "known_error": "In our tests on 61 crystals, our DFT code and VASP agreed within 0.05 eV on a centre and 1 point on a share nine times in ten, but another choice of orbitals often changes a share by 10 to 60% of itself, and typically moves a centre by 0.1 eV, or by 0.3 for an early metal's d and 0.7 for a metal's p."}, "notes": ["Our DFT code projects the states on free atoms' orbitals, made orthogonal by Löwdin's method, and our own script averages over energy, so counts and shares are approximate.", "A shell's centre is the mean energy of the middle 80% of its filled states, over all its element's atoms, and its marks are the means around their 10% and 90% points. Its count includes its share of the bonds, so a formally empty shell has one too.", "Energies are from the Fermi level, and states are counted down to −12 eV, or −17 for La 5d, Ge 4s and Ge 4p. A shell may have gaps between its marks, so its centre is a mean and needn't be a level. Weight in a distant band can pull a mark far out, and the centre too.", "Densities of states are of both spins, and are converged to about 5%, except beside narrow peaks and in dips. Those at the Fermi level are averaged over about 0.1 eV, so beside a steep edge they take in its tail.", "The rest of the states lies in shells that aren't named, such as most elements' outer s, or in no orbital, as between the atoms. Most metals' empty p shells aren't projected on, so their neighbours' counts and shares take in part of that weight.", "The d shell of La is wide enough to take in part of the neighbours' states, so its weight in the filled states and at the Fermi level can be too high.", "The f shell of La is empty in the free atom, so its count is mixed in from other states, and its weight in the filled states and at the Fermi level depends much on the projection."], "structure": {"cell": {"a": 5.57, "c": 24.407}, "sites": [["La", "3a", 0, 0, 0], ["La", "6c", 0, 0, 0.1411], ["Rh", "3b", 0, 0, 0.5], ["Rh", "18h", 0.1648, 0.8352, 0.4102], ["Ge", "6c", 0, 0, 0.3328]], "relaxed_in": "r²SCAN", "starting_structure": "a calculated one from the Alexandria database"}, "values": {"filled_shells": {"La 5d": {"electrons_per_atom": 2.1, "centre_eV": -2.54, "lower_mark_eV": -5.4, "upper_mark_eV": -0.6}, "La 4f": {"electrons_per_atom": 0.2, "centre_eV": -1.84, "lower_mark_eV": -3.8, "upper_mark_eV": -0.4}, "Rh 4d": {"electrons_per_atom": 8.3, "centre_eV": -2.47, "lower_mark_eV": -4.4, "upper_mark_eV": -0.9}, "Ge 4s": {"electrons_per_atom": 1.3, "centre_eV": -9.54, "lower_mark_eV": -10.7, "upper_mark_eV": -4.1}, "Ge 4p": {"electrons_per_atom": 2.6, "centre_eV": -4.15, "lower_mark_eV": -5.8, "upper_mark_eV": -1.1}}, "states_at_the_fermi_level_per_eV_per_atom": 0.84, "mean_states_per_eV_per_atom_in_ranges_from_the_fermi_level": {"−1.5 to 0 eV": 1.1, "−0.3 to 0 eV": 0.76, "0 to 0.3 eV": 0.58, "0 to 1.5 eV": 0.59}, "shares_at_the_fermi_level_percent": {"Rh 4d": 57, "La 5d": 18, "Ge 4p": 10, "La 4f": 2, "Ge 4s": 1, "the rest": 12}, "states_at_the_fermi_level_per_eV_per_atom_of_its_element": {"La 5d": 0.61, "La 4f": 0.076, "Rh 4d": 0.82, "Ge 4s": 0.043, "Ge 4p": 0.51}}, "ground_state": {"method": "r²SCAN", "program": "our DFT code", "energy_above_hull_meV_per_atom": 42, "magnetic_order": "none"}, "notes_on_the_results": {"notes": ["Within 1.5 eV of the Fermi level the density of states, per eV and atom and averaged over about 0.1 eV, is highest (2.20) at −1.25 eV. Within 1.5 eV of the Fermi level it is lowest (0.32) at −0.55 eV."]}, "run_times": {"this_property": ["Our DFT code, r²SCAN single point with density of states (12 atoms, 8×8×8 k-mesh, 14×14×14 k-mesh for the density of states): 55 s on 16 vCPUs (Intel Xeon)."]}}